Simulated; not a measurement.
{"formula": "Zr3IrPd2", "space_group": "Cmmm", "property": "Mössbauer parameters", "of": {"nucleus": "193Ir"}, "method": {"name": "r²SCAN", "program": "dft", "known_error": "These runs use's own PAW data, which differ from the ground state's."}, "notes": ["Spin–orbit coupling is left out, which can move the gradients at and beside Ir. In our tests it moved some heavy elements' by next to nothing, and Bi's in Bi₂Se₃ by over half."], "structure": {"cell": {"a": 4.731, "b": 14.935, "c": 3.122}, "sites": [["Zr", "2a", 0, 0, 0], ["Zr", "4i", 0, 0.3439, 0], ["Ir", "2c", 0.5, 0, 0.5], ["Pd", "4j", 0, 0.1859, 0.5]], "relaxed_in": "r²SCAN", "starting_structure": "a calculated one from the Alexandria database"}, "values": {"sites": {"Ir": {"isomer_shift_mm_per_s": 2.17, "quadrupole_splitting_mm_per_s": 0.43, "Vzz_1e21_V_per_m2": 2.62, "asymmetry": 0.67, "Vzz_axis": "along c (towards a neighbouring Ir)"}}}, "ground_state": {"method": "r²SCAN", "program": "dft", "energy_above_hull_meV_per_atom": 85, "magnetic_order": "none"}, "notes_on_the_results": {"notes": ["The parameters are for atoms at rest. Velocities are for the γ ray of 73 keV. The splitting has the sign of eQVzz, for the ground level's tabulated quadrupole moment Q of +751 mb (Stone, IAEA, INDC(NDS)-0833, 2021).", "By Löwdin's projections in the DFT code, Ir's d orbitals hold 7.99 electrons, and dxy + dx²−y² − (dxz + dyz)/2 − dz² is +0.06, with z along the axis of Vzz. These counts move charge from anions to cations, so they compare only between sites with like neighbours, and to about 0.03 electron. A positive imbalance makes Vzz more positive, but uneven p orbitals, which aren't counted, often outweigh it.", "The isomer shift is against Ir metal, from the density at the nucleus by a straight line that is fitted to the measured shifts of 7 sites. So few sites make the known error itself unsure, and five of them are complex ions, which we calculated in salts of our own choice."]}, "run_times": {"this_property": ["r²SCAN single point with electric field gradients (6 atoms, 3,648 k-points): 83 s on 4 vCPUs (Intel Xeon).", "r²SCAN single point with electric field gradients on a coarser k-mesh as a check (6 atoms, 1,800 k-points): 78 s on 4 vCPUs (Intel Xeon).", "r²SCAN single point (6 atoms, 768 k-points): 27 s on 4 vCPUs (AMD EPYC).", "Together these used 13 vCPU-minutes."]}}